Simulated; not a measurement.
{"material": "amorphous Si₇₃Mg₂₇ oxynitride with 23% N", "family": "silicate glasses and oxynitrides", "design": {"base": "Si", "second": "Mg", "second_percent": 27, "third": null, "third_percent": 0, "fourth": null, "fourth_percent": 0, "nitrogen": 23}, "nominal_atomic_percent": {"Mg": 10.58, "N": 13.99, "O": 46.82, "Si": 28.61}, "method": "One cell of this glass, which learned potentials quenched from the melt and DFT then relaxed. One cell's values scatter about the glass's. Springs kept the hot anions from pairing. So fast a quench leaves more disorder than a real glass has, and the composition may really crystallise or unmix. VASP then calculated the cells in r²SCAN+rVV10 at one k-point, without spin. A cell counts as relaxed if no force is over 0.15 eV/Å. A learned potential proposes how the ions follow a strain or a field, and directions in which it slides are pinned. That can leave one cell's modulus a fifth too high. The moduli are Voigt's averages, an upper bound. Neighbours are counted within 1.32 times the cation's usual distance to its three nearest anions, and their means are over the cations. The mean bond length averages each kind of bond's median. The formation energy is from the elements' crystals and molecules, whose runs had their own cutoff and k-meshes, with no correction. The electrons' responses are plain r²SCAN's. The spectrum is of independent electrons on a finer mesh, with the empty bands raised by HSE06's shift. Tauc's line is fitted where α is 30,000 to 200,000 per cm, and no gap is given where it ends well below the cells' lowest transitions. The index is at 633 nm, from ε∞ in a finite field, with that spectrum's dispersion.", "check_against_measurements": {"summary": "Against measurements on dense films and bulk glasses of oxides and oxynitrides, this method's mean error, and its root-mean-square error in a change, were: density 1% low and 5% (45 cases); Young's modulus 18% low and 21% (29 cases); index 1% high and 3% (34 cases); dielectric constant κ 3% low and 37% (76 cases); Tauc gap 13% low and 23% (31 cases, and 1 with no value). Over amorphous materials of all sorts, they were 1% high and 2% for 50 bond lengths, and 1% high and 13% for 53 coordination numbers. No formation energy or thermal conductivity was compared.", "properties": {"density": {"bar": "met", "least_change_taken_as_resolved": "12%"}, "Young's modulus": {"bar": "missed, with an error in a change of 21% (23% among films), against a bar of 11% and 64% for predicting no change", "least_change_taken_as_resolved": "26%"}, "refractive index": {"bar": "missed, with an error in a change of 4.1% among films, against a bar of 3.5% and 19% for predicting no change", "least_change_taken_as_resolved": "7%"}, "dielectric constant κ": {"bar": "missed, with an error in a change of 37% (45% among films), against a bar of 15% and 90% for predicting no change", "least_change_taken_as_resolved": "45%"}, "Tauc gap": {"bar": "missed, with an error in a change of 23%, against a bar of 9% and 39% for predicting no change", "least_change_taken_as_resolved": "26%"}, "mean bond length": {"bar": "missed, with an error in a change of 2.7% among films, against a bar of 2% and 22% for predicting no change", "least_change_taken_as_resolved": "4%"}, "mean coordination number": {"bar": "missed, with an error in a change of 13% (15% among films), against a bar of 10% and 69% for predicting no change", "least_change_taken_as_resolved": "17%"}}}, "atoms_in_the_cell": {"Mg": 11, "N": 14, "O": 48, "Si": 29}, "density_g_per_cm3": 2.696, "youngs_modulus_gpa": 118.169, "mean_coordination": 4.175, "mean_bond_length_angstrom": 1.789, "formation_energy_ev_per_atom": -2.458, "static_dielectric_constant": 6.446, "refractive_index": 1.663, "tauc_gap_ev": 5.167, "bulk_modulus_gpa": 71.284, "shear_modulus_gpa": 48.283, "electronic_dielectric_constant": 2.715, "hse06_gap_between_levels_at_gamma_ev": 4.077, "failures": [], "structure_from_the_learned_potential": {"cubic_cell_side_angstrom": 10.818, "positions_angstrom": {"Mg": [[1.085, 8.577, 2.437], [2.394, 9.515, 4.84], [3.658, 5.097, 1.519], [7.897, 7.351, 7.089], [2.692, 7.943, 0.093], [9.813, 9.646, 4.191], [4.746, 7.46, 5.946], [9.555, 4.265, 0.62], [5.144, 9.056, 9.185], [2.306, 7.237, 7.324], [7.72, 7.815, 9.919]], "N": [[7.05, 9.183, 8.309], [0.788, 2.142, 10.293], [0.577, 1.182, 7.717], [10.09, 9.579, 8.048], [4.284, 8.887, 4.608], [2.291, 0.686, 1.339], [9.937, 8.044, 5.581], [0.309, 7.212, 8.083], [1.396, 2.26, 3.487], [9.161, 5.644, 6.685], [9.813, 8.202, 10.486], [0.099, 4.169, 8.091], [8.947, 2.545, 10.704], [1.637, 9.292, 6.758]], "O": [[1.509, 8.991, 9.838], [0.582, 5.456, 5.58], [3.262, 0.49, 8.058], [10.065, 9.295, 2.141], [4.055, 9.736, 10.623], [7.74, 9.195, 0.846], [2.318, 0.702, 5.626], [3.661, 1.938, 10.316], [5.264, 5.085, 8.603], [9.707, 3.183, 5.974], [3.124, 9.002, 1.997], [8.548, 0.887, 7.794], [10.45, 5.577, 10.197], [5.874, 7.329, 10.015], [6.523, 6.646, 5.71], [8.072, 8.148, 3.222], [2.453, 2.991, 8.399], [6.862, 1.712, 1.327], [9.927, 0.021, 5.672], [1.075, 10.311, 3.507], [10.66, 4.148, 2.121], [3.762, 6.679, 2.982], [5.172, 4.63, 4.592], [1.534, 7.607, 4.02], [5.639, 8.362, 2.178], [8.523, 6.432, 8.845], [9.061, 6.336, 1.388], [1.015, 7.107, 1.133], [9.641, 10.795, 10.626], [2.118, 4.929, 3.387], [7.027, 5.824, 3.117], [7.599, 4.234, 5.034], [4.097, 7.434, 8.189], [3.769, 2.583, 4.677], [2.242, 3.518, 1.23], [6.507, 3.345, 10.07], [7.384, 3.701, 7.58], [6.031, 2.047, 3.766], [7.124, 10.538, 3.042], [3.111, 6.373, 5.679], [4.657, 3.667, 2.244], [9.532, 6.045, 3.904], [6.93, 0.743, 9.766], [10.549, 1.196, 1.801], [3.623, 6.18, 10.571], [4.817, 0.275, 2.061], [5.058, 2.497, 8.076], [1.565, 3.199, 5.967]], "Si": [[6.083, 3.687, 8.548], [4.726, 6.409, 9.382], [1.908, 0.159, 7.151], [0.106, 8.622, 9.22], [10.415, 6.799, 0.461], [3.634, 10.431, 1.182], [2.526, 6.344, 4.162], [2.282, 2.104, 0.364], [3.661, 1.961, 8.676], [6.565, 5.403, 4.648], [9.983, 0.311, 7.225], [10.048, 6.376, 5.397], [0.857, 2.68, 8.641], [1.107, 0.835, 2.603], [0.256, 4.025, 6.366], [10.019, 5.785, 8.43], [9.387, 9.482, 0.717], [7.349, 2.088, 10.668], [4.279, 8.273, 3.106], [1.268, 3.752, 2.61], [7.052, 9.08, 2.353], [8.423, 4.117, 6.392], [2.261, 2.193, 4.943], [8.432, 6.577, 2.897], [4.899, 3.252, 3.741], [0.04, 8.6, 6.859], [10.184, 1.493, 0.229], [6.178, 0.993, 2.572], [7.592, 10.692, 8.588]]}}, "structure_relaxed_by_dft": {"cubic_cell_side_angstrom": 10.801, "positions_angstrom": {"Mg": [[1.087, 8.554, 2.442], [2.393, 9.502, 4.833], [3.64, 5.096, 1.508], [7.881, 7.358, 7.082], [2.687, 7.94, 0.1], [9.811, 9.644, 4.18], [4.741, 7.471, 5.949], [9.506, 4.248, 0.603], [5.154, 9.036, 9.191], [2.304, 7.207, 7.324], [7.707, 7.782, 9.914]], "N": [[7.045, 9.143, 8.298], [0.798, 2.124, 10.273], [0.583, 1.191, 7.692], [10.085, 9.582, 8.038], [4.28, 8.868, 4.598], [2.281, 0.678, 1.348], [9.923, 8.046, 5.578], [0.313, 7.217, 8.083], [1.347, 2.259, 3.496], [9.146, 5.649, 6.674], [9.795, 8.17, 10.471], [0.102, 4.169, 8.074], [8.937, 2.523, 10.646], [1.648, 9.285, 6.75]], "O": [[1.493, 9.016, 9.868], [0.587, 5.461, 5.57], [3.262, 0.501, 8.048], [10.052, 9.264, 2.139], [4.049, 9.71, 10.614], [7.725, 9.174, 0.844], [2.321, 0.706, 5.612], [3.667, 1.938, 10.308], [5.263, 5.083, 8.583], [9.703, 3.195, 5.954], [3.113, 8.984, 1.998], [8.527, 0.893, 7.781], [10.431, 5.552, 10.181], [5.867, 7.304, 10.035], [6.508, 6.641, 5.703], [8.053, 8.125, 3.22], [2.463, 3.008, 8.395], [6.88, 1.69, 1.321], [9.905, 0.031, 5.658], [1.064, 10.288, 3.51], [10.634, 4.171, 2.091], [3.741, 6.661, 2.972], [5.145, 4.621, 4.591], [1.524, 7.592, 4.029], [5.626, 8.339, 2.161], [8.501, 6.406, 8.84], [9.03, 6.317, 1.378], [1.019, 7.088, 1.136], [9.631, 10.76, 10.599], [2.104, 4.915, 3.394], [6.997, 5.809, 3.105], [7.581, 4.236, 5.023], [4.102, 7.432, 8.187], [3.759, 2.563, 4.613], [2.239, 3.503, 1.245], [6.493, 3.344, 10.061], [7.39, 3.696, 7.577], [6.042, 2.055, 3.759], [7.116, 10.516, 3.048], [3.115, 6.359, 5.686], [4.683, 3.681, 2.21], [9.51, 6.039, 3.899], [6.901, 0.737, 9.734], [10.52, 1.19, 1.789], [3.596, 6.164, 10.548], [4.814, 0.28, 2.058], [5.062, 2.494, 8.057], [1.597, 3.214, 5.962]], "Si": [[6.083, 3.685, 8.535], [4.722, 6.397, 9.378], [1.912, 0.162, 7.138], [0.106, 8.626, 9.219], [10.401, 6.769, 0.467], [3.626, 10.417, 1.188], [2.519, 6.327, 4.17], [2.282, 2.093, 0.369], [3.665, 1.968, 8.668], [6.537, 5.398, 4.642], [9.966, 0.327, 7.21], [10.033, 6.381, 5.387], [0.862, 2.682, 8.63], [1.086, 0.829, 2.605], [0.277, 4.023, 6.353], [10.007, 5.782, 8.415], [9.375, 9.451, 0.713], [7.336, 2.075, 10.64], [4.272, 8.253, 3.098], [1.246, 3.749, 2.61], [7.036, 9.061, 2.351], [8.413, 4.122, 6.377], [2.256, 2.193, 4.922], [8.407, 6.556, 2.888], [4.901, 3.254, 3.709], [0.051, 8.599, 6.85], [10.171, 1.48, 0.214], [6.18, 0.993, 2.57], [7.576, 10.663, 8.562]]}}, "run_times": ["melt and quench on the learned potential PET-MAD-S 1.6 (with VASP's single points, to correct its pressure), 6 runs (99 to 102 atoms): 2,831 to 7,971 s each on 4 vCPUs (AMD EPYC, Intel Xeon).", "r²SCAN+rVV10 relaxation in VASP, 6 runs (99 to 102 atoms): 210 to 701 s each on 16 vCPUs (AMD EPYC, Intel Xeon).", "r²SCAN response to a field in VASP, 4 runs (99 to 102 atoms): 970 to 1,853 s each on 16 vCPUs (AMD EPYC).", "r²SCAN+rVV10 force constants in VASP, 4 runs (99 to 102 atoms): 534 to 832 s each on 16 vCPUs (AMD EPYC).", "r²SCAN+rVV10 elastic constants in VASP, 6 runs (99 to 102 atoms): 567 to 904 s each on 16 vCPUs (AMD EPYC, Intel Xeon).", "HSE06 levels in VASP, 4 runs (99 to 102 atoms): 84 to 164 s each on 16 vCPUs (AMD EPYC, Intel Xeon).", "r²SCAN optical spectrum in VASP, 4 runs (99 to 102 atoms): 337 to 679 s each on 16 vCPUs (AMD EPYC, Intel Xeon).", "r²SCAN response to a field in VASP (again, by damped steps, as the Born charges had missed their sum rule) (100 atoms): 1,496 s on 16 vCPUs (AMD EPYC)."]}